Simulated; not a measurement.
{"formula": "LaMn3Ga4O12", "space_group": "Im-3", "property": "lattice thermal conductivity", "of": {"temperature_K": 600}, "method": {"name": "the phonons' Boltzmann equation with three-phonon, four-phonon and isotope scattering but none by spins, and wave-like tunnelling between branches, on forces from r²SCAN+U", "program": "The DFT code, phono3py 4.13 and FourPhonon 1.3, with our own scripts for the force constants and the isotopes' scattering", "known_error": "In our test of r²SCAN near 300 K on 7 crystals with such strongly damped phonons, it was typically a factor of 1.4 from the measured value, and mostly too low. None of those was a metal or a magnet, or held hydrogen. Our tests used an earlier version of our scripts."}, "notes": ["The crystal is taken as perfectly ordered, and any mixing of its elements on one kind of site, as in a solid solution, would usually lower the conductivity, and greatly if their masses differ widely.", "The conductivity is a mean over directions, for the perfect lattice as it is at 0 K, whether or not that survives to this temperature.", "The force constants were fitted to the forces in 26 randomly displaced supercells, with Born charges found by perturbation theory with PBEsol+U, on the crystal as relaxed in that, with a U of 3.9 eV on Mn.", "The forces are those of the antiferromagnetic state that was calculated, at 0 K. Heat that the spins carry is left out, and so is their scattering of phonons. That scattering would lower the lattice's part, above all where the spins are disordered. In our test at 300 K, MnF₂, MnO and MnTe, and NiO and Fe₂O₃ with a U, came out at 0.7 to 1.4 times their measured conductivities, but Cr₂O₃ at 3.4 times.", "The strongest bonds set the cubic forces' share, which says little of a loosely held atom.", "The carriers' medians are weighted by the heat that each mode carries, and that of the free path needn't be the product of the other two. These medians follow whichever modes still carry the heat, so more scattering can raise them.", "Branches are counted from the lowest at each wavevector.", "The phonons' mesh has 343 wavevectors, and a listed mode's share of the heat is that of all its equivalent wavevectors together. The modes nearest Γ also stand for the longer waves that the mesh misses, so their shares, and those of the lowest frequencies, depend on the mesh.", "Tunnelling between branches is in the conductivity, and is left out of the shares of the heat and of the medians.", "The heat capacity and the diffusivity too are the vibrations' alone.", "Wavevectors q are in the reciprocal axes of the conventional cell.", "The remaining notes are on the crystal's structure and ground state.", "In our tests on oxides, the gap in r²SCAN with a U missed measured ones by 0.5 eV on average, and was about as often too wide as too narrow.", "r²SCAN+U can choose the wrong magnetic order, or give one to a crystal that really has none."], "caution": "Some of these results are doubtful; see the notes after them.", "structure": {"cell": {"a": 7.416}, "sites": [["La", "2a", 0, 0, 0], ["Mn", "6b", 0, 0.5, 0.5], ["Ga", "8c", 0.25, 0.25, 0.25], ["O", "24g", 0, 0.1767, 0.3096]], "relaxed_in": "r²SCAN+U (U = 1.7 eV on Mn)", "starting_structure": "a calculated one from the Alexandria database"}, "values": {"conductivity_W_per_m_K": 5.3, "isotopically_pure_conductivity_W_per_m_K": 5.3, "conductivity_in_100_nm_grains_W_per_m_K": 3.7, "frequency_below_which_heat_is_carried_in_100_nm_grains_cm-1": {"50%": 81, "90%": 247}, "percent_of_heat_by_the_lowest_three_branches_in_100_nm_grains": 66, "lattice_thermal_diffusivity_mm2_per_s": 1.4, "isochoric_heat_capacity_MJ_per_m3_K": 3.76, "heat_carriers": {"median_free_path_nm": 40, "median_speed_km_per_s": 3.8, "median_lifetime_ps": 10, "percent_of_heat_capacity_that_carries_half_the_heat": 0.25}, "frequency_below_which_heat_is_carried_cm-1": {"50%": 67, "90%": 203}, "percent_of_heat_by_frequency_cm-1": {"0 to 50": 26, "50 to 100": 47, "100 to 150": 10, "150 to 200": 6, "200 to 250": 4, "250 to 300": 1, "300 to 350": 1, "over 350": 4}, "percent_of_heat_by_branch": {"1": 16, "2": 42, "3": 20, "4": 1, "5": 1, "6": 4, "7 to 60": 17}, "modes_that_carry_the_most_heat": [{"branch": 2, "at": "q = (1/7, 1/7, 0)", "equivalent_wavevectors": 12, "frequency_cm-1": 38, "speed_km_per_s": 4.1, "lifetime_ps": 44, "percent_of_heat": 21.3}, {"branch": 3, "at": "q = (1/7, 1/7, 0)", "equivalent_wavevectors": 12, "frequency_cm-1": 68, "speed_km_per_s": 7.2, "lifetime_ps": 12, "percent_of_heat": 17.5}, {"branch": 1, "at": "q = (1/7, 1/7, 0)", "equivalent_wavevectors": 12, "frequency_cm-1": 36, "speed_km_per_s": 3.8, "lifetime_ps": 13, "percent_of_heat": 5.2}, {"branch": 2, "at": "q = (2/7, 0, 0)", "equivalent_wavevectors": 6, "frequency_cm-1": 54, "speed_km_per_s": 4.0, "lifetime_ps": 24, "percent_of_heat": 4.8}, {"branch": 2, "at": "q = (2/7, 1/7, 1/7)", "equivalent_wavevectors": 24, "frequency_cm-1": 63, "speed_km_per_s": 3.6, "lifetime_ps": 8.0, "percent_of_heat": 4.6}, {"branch": 1, "at": "q = (2/7, 0, 0)", "equivalent_wavevectors": 6, "frequency_cm-1": 52, "speed_km_per_s": 3.8, "lifetime_ps": 18, "percent_of_heat": 3.1}, {"branch": 1, "at": "q = (2/7, 1/7, 1/7)", "equivalent_wavevectors": 24, "frequency_cm-1": 61, "speed_km_per_s": 3.3, "lifetime_ps": 6.0, "percent_of_heat": 2.9}, {"branch": 2, "at": "q = (2/7, 2/7, 0)", "equivalent_wavevectors": 12, "frequency_cm-1": 73, "speed_km_per_s": 3.6, "lifetime_ps": 10, "percent_of_heat": 2.6}], "heat_capacity_weighted_anharmonic_linewidth_percent_of_frequency": 4.0, "cubic_forces_at_classical_thermal_displacements_percent_of_harmonic": 19, "four_phonon_percent_of_heat_carrying_phonons_scattering": 9, "tunnelling_percent_of_conductivity": 17}, "ground_state": {"method": "r²SCAN+U", "program": "dft", "energy_above_hull_meV_per_atom": 16, "magnetic_order": "antiferromagnetic"}, "notes_on_the_results": {"notes": ["The isotopes' scattering is by Tamura's formula, with each atom's density of modes from our own sum over 16,666 wavevectors, in place of phono3py's widths. The Boltzmann equation's time includes two further solutions that were made as checks.", "The conductivity may not be converged, since the mesh of phonons has only 343 wavevectors.", "The conductivity would be 9% higher without four-phonon scattering, and 1% higher in the relaxation-time approximation.", "Our own correction for the longest sound waves, which phono3py's mesh samples poorly, gives 18% of the conductivity.", "The grains' walls are taken to scatter every phonon. The conductivity in grains includes 0.89 W/(m K) of tunnelling, which was calculated again with the walls' scattering added to the modes' widths.", "Tunnelling isn't calculated again for the mean values without four-phonon scattering and with one isotope of each element, but is held at 0.89 W/(m K).", "By the fitted force constants, the lowest optical mode at Γ is 96 cm⁻¹, with 64% of its kinetic energy on Mn and 19% on Ga; and the lowest mode of the waves that double the cell, at N, is 90 cm⁻¹, moving the atoms mostly across the wavevector, with 49% of its kinetic energy on La, 22% on Mn and 22% on Ga. A mode can be low because its atoms are heavy, so these shares needn't show which atom is held most loosely.", "At 600 K its phonons are strongly damped. Heat then also shifts their frequencies, which is left out, and can change the value by a third or more.", "A separate calculation of its harmonic spectrum, by frozen waves, found no imaginary mode at its own wavevectors."]}, "run_times": {"this_property": ["Drawing of randomly displaced supercells: 2 s on 4 vCPUs (AMD EPYC).", "r²SCAN+U single point, 30 runs (spin-polarised): from 37 s (120 atoms, 4 k-points) to 2.0 min (200 atoms, 4 k-points) on 16 vCPUs (AMD EPYC), summing to 32 min.", "PBEsol+U single point, 2 runs (40 atoms, 3×3×3 k-mesh, spin-polarised): 9 to 12 s each on 4 vCPUs (AMD EPYC).", "PBEsol+U single point (40 atoms, 5×5×5 k-mesh, spin-polarised): 9 s on 16 vCPUs (AMD EPYC).", "PBEsol+U search for the lowest filling of the orbitals (40 atoms, 2×2×2 k-mesh, spin-polarised, light settings): 20 s on 4 vCPUs (AMD EPYC).", "PBEsol+U relaxation (40 atoms, 3×3×3 k-mesh, spin-polarised, 4 steps): 13 s on 16 vCPUs (AMD EPYC).", "PBEsol+U single point with band energies, 2 runs (40 atoms, 5×5×5 k-mesh, spin-polarised): 12 s (bands at 6 k-points) and 15 s (bands at 16 k-points) on 16 vCPUs (AMD EPYC).", "PBEsol+U DFPT permittivity and Born charges with their ground state (40 atoms, 54 k-points, further k-points of its own for the field's response, spin-polarised): 44 s on 16 vCPUs (AMD EPYC).", "phono3py and FourPhonon, phonon Boltzmann transport with three-phonon scattering and randomly sampled four-phonon processes, after a fit of force constants to given forces (20 atoms, 343 three-phonon q-points): 2.7 min on 16 vCPUs (AMD EPYC).", "Together these used 9.8 vCPU-hours."]}}